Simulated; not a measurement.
{"material": "amorphous SiO₂/largely crystalline HfO₂ with an oxide layer of 75% Ga and 25% Mo", "family": "dipole layers between amorphous silica and largely crystalline hafnia", "design": {"dopant": "Mo", "codopant": "Ga", "share": 75}, "added_cations_1e14_per_cm2": {"Ga": 5.44, "Mo": 1.81}, "method": "Learned potentials made this structure. NEP89 quenched the two films, and PET-MAD relaxed them, and then, with every mass set to 25 u, melted the middle of the stack at 5000 K, held it at 3200 K for 4.5 ps, cooled it to 1400 K in 9 ps and then to 100 K, and relaxed it. r²SCAN at 500 eV (PAW, Γ point, dipole correction) then relaxed it for up to 12 steps, towards 0.12 eV/Å. Atoms tagged 0 stayed where the potentials put them, and those tagged 2 moved as one body. The undoped stacks' and crystalline oxides' values were calculated beforehand in the DFT code, with the same PAW files. A threshold shift is the vacuum step of a blank, which is the same stack with a layer of HfO₂, less this stack's.", "check_against_measurements": "This method missed its check: for six elements, differences between mean shifts were 0.32 V off, where 0.25 was allowed and predicting no change gives 0.44. That supports a large change's direction, and not its size. The other quantities are unchecked. No measured shift was compared for Ga. No measured shift was compared for Mo.", "limits": "There is no silicon channel, gate metal or fixed charge, and the layer was put at the interface by hand. The potentials have no explicit long-range electrostatics. PET-MAD's energies favour large dipoles more than r²SCAN's do, so it probably exaggerates differences between layers. The slab's free faces can set its gap. The melt's height is fixed by an assumed volume for each oxide, which the added thickness mostly repeats.", "note": "This is one small glass. Its step scatters from glass to glass by 0.6 to 1.2 V, depending on the layer, so only the mean of many is a prediction. A state's shares are as the DFT code divides it among the atoms, and another division would give other shares.", "zero_of_the_shifts": "The blank only adds HfO₂ to HfO₂, which should shift nothing, yet its vacuum step lies 0.26 ± 0.05 V from that of the stack with no layer, for an unknown cause. So the zero of these shifts is unsure by about that much, and those from the blank were mostly more negative than the measured ones.", "threshold_shift_of_all_cells_V": {"mean": 0.204, "standard_error": 0.068, "cells": 126, "mean_from_the_stack_with_no_layer": 0.467}, "r2SCAN": {"vacuum_step_hafnia_less_silica_eV": -1.396, "slab_gap_eV": 3.141, "highest_filled_state_shares": {"O": 0.95, "Si": 0.0, "Hf": 0.03, "Mo": 0.0, "Ga": 0.01}, "lowest_empty_state_shares": {"O": 0.39, "Si": 0.0, "Hf": 0.04, "Mo": 0.54, "Ga": 0.03}, "threshold_shift_V": 0.6, "largest_force_left_eV_per_angstrom": 0.721, "dopants": {"Ga": {"effective_coordination_number": 4.15, "oxygen_bond_angstrom": 1.88, "share_of_its_oxygens_on_Si": 0.2, "share_of_its_oxygens_on_Hf": 0.7}, "Mo": {"effective_coordination_number": 3.98, "oxygen_bond_angstrom": 1.791, "share_of_its_oxygens_on_Si": 0.11, "share_of_its_oxygens_on_Hf": 0.44}}, "Si_O_Si_bridges": 45, "oxygens_on_one_Si": 6, "O_O_bonds": 0}, "structure_from_the_learned_potentials": {"cell_angstrom": [10.5, 10.5, 29.0], "elements": "O Si O O Si O O O Si O O O Si Si O O Si O O Si Si Si O O O O O O O Si Si O O Si O Si Si O Si O O O O O O O Si O O Si O Si O Si O Si O O O Si O O O Si O O Si Si O O O O O O Hf O O Hf O Hf O Hf O O Hf O O O O O O Hf O O Hf Hf O O Hf O Hf O O O O O O Hf Hf Hf O Hf O Hf Hf O Hf O O O O Hf O O O Hf Hf O O Hf O O O Hf O O Hf O O O Hf O O O O O Mo Ga Mo Ga Ga O Ga O O Ga O O O O O O O O Ga O O", "tags": "11101001111001111000000001101101110011010000100011111010011010010000101122212222121121212211212111112211211111222112112211221221122212111222122111111111111111111111111", "positions_angstrom": [[8.92, 9.78, 15.072], [8.009, 8.642, 14.418], [5.976, 6.19, 9.03], [5.727, 4.44, 7.251], [4.039, 8.323, 11.511], [9.86, 3.636, 5.852], [4.069, 10.345, 7.59], [7.548, 7.869, 10.396], [10.434, 10.364, 11.189], [6.925, 3.947, 9.671], [5.488, 8.041, 12.19], [3.89, 1.062, 5.248], [5.192, 7.603, 6.036], [6.19, 1.206, 10.77], [0.902, 4.898, 9.971], [3.253, 5.714, 9.043], [1.67, 6.066, 9.151], [2.062, 2.992, 5.6], [9.553, 6.292, 6.01], [6.739, 4.906, 8.409], [4.602, 10.347, 6.045], [10.162, 10.208, 6.478], [0.714, 2.523, 7.788], [4.682, 3.587, 5.164], [3.867, 2.398, 7.506], [7.903, 8.872, 12.827], [10.094, 0.714, 12.556], [0.279, 1.008, 5.68], [9.041, 2.465, 9.157], [8.481, 8.653, 9.315], [3.622, 2.554, 5.887], [1.457, 7.478, 9.927], [4.934, 1.644, 11.698], [6.858, 8.706, 11.615], [6.201, 0.14, 6.213], [4.479, 6.776, 8.879], [1.296, 7.62, 11.531], [0.487, 1.075, 10.221], [4.22, 1.172, 8.532], [3.201, 1.143, 9.793], [7.399, 4.626, 5.276], [4.439, 8.884, 5.338], [8.222, 4.952, 7.723], [5.248, 6.187, 5.241], [5.71, 1.34, 9.202], [1.017, 6.368, 7.717], [5.783, 4.693, 5.659], [9.318, 7.638, 8.345], [0.244, 6.45, 11.976], [0.124, 4.891, 11.419], [3.634, 9.86, 11.655], [3.476, 0.953, 11.409], [0.823, 9.144, 11.804], [8.778, 4.847, 6.176], [6.521, 10.158, 11.028], [7.301, 9.563, 6.715], [8.658, 9.953, 5.936], [2.396, 1.544, 12.389], [2.805, 7.455, 12.151], [10.303, 7.266, 7.101], [7.506, 2.06, 11.207], [10.142, 0.188, 8.032], [4.367, 7.405, 7.406], [8.206, 3.225, 10.322], [7.586, 9.566, 8.318], [0.325, 8.695, 6.447], [10.347, 1.604, 8.799], [0.586, 2.57, 6.172], [9.114, 4.302, 11.132], [6.732, 8.081, 6.313], [9.315, 9.629, 10.305], [4.265, 7.957, 9.949], [8.744, 9.387, 21.822], [5.245, 6.664, 22.021], [1.746, 8.138, 23.407], [4.977, 7.629, 18.46], [3.487, 1.742, 23.831], [10.491, 0.302, 22.301], [5.238, 4.134, 21.824], [10.492, 5.55, 22.308], [0.389, 1.92, 14.728], [5.247, 8.137, 23.411], [3.447, 5.202, 20.185], [3.638, 2.548, 16.314], [6.993, 0.3, 22.308], [5.082, 1.7, 18.646], [6.99, 1.74, 23.836], [6.736, 2.101, 16.375], [10.495, 9.433, 23.774], [1.743, 6.663, 22.019], [8.001, 4.307, 15.177], [8.802, 3.952, 19.713], [1.741, 1.414, 22.015], [0.995, 9.984, 17.952], [8.739, 2.886, 23.412], [1.65, 9.21, 19.768], [6.096, 9.97, 17.733], [6.906, 8.089, 19.99], [7.091, 1.346, 18.169], [5.336, 4.938, 18.472], [1.739, 2.886, 23.408], [6.998, 9.433, 23.784], [0.057, 2.811, 19.86], [6.517, 6.235, 16.592], [3.494, 6.994, 23.831], [7.081, 2.84, 19.628], [3.105, 2.724, 19.532], [5.036, 3.502, 19.771], [10.448, 1.277, 18.51], [3.565, 6.089, 18.304], [10.491, 1.739, 23.832], [3.492, 5.55, 22.306], [8.744, 6.664, 22.02], [1.977, 3.889, 16.536], [10.479, 6.584, 18.521], [8.742, 1.417, 22.019], [5.049, 9.264, 16.16], [10.441, 8.051, 19.926], [3.497, 9.436, 23.782], [10.496, 6.991, 23.835], [8.887, 5.15, 18.011], [8.666, 9.132, 19.684], [5.25, 9.384, 21.826], [5.243, 1.413, 22.022], [7.279, 5.388, 20.199], [8.746, 8.137, 23.409], [6.992, 5.549, 22.309], [8.765, 0.087, 18.264], [10.378, 5.388, 20.197], [3.492, 0.3, 22.305], [6.982, 4.182, 23.785], [1.749, 9.385, 21.821], [8.652, 7.6, 18.271], [5.239, 2.888, 23.41], [6.968, 0.103, 20.149], [0.058, 0.095, 20.201], [5.368, 9.404, 19.605], [8.733, 4.136, 21.827], [6.996, 6.99, 23.836], [1.739, 4.135, 21.825], [6.872, 6.539, 18.632], [10.484, 4.182, 23.782], [3.488, 4.185, 23.782], [8.977, 2.573, 17.78], [8.615, 7.098, 14.594], [1.553, 4.912, 18.312], [1.827, 8.948, 16.506], [0.867, 2.252, 12.991], [7.226, 5.92, 15.006], [9.193, 3.948, 16.532], [10.241, 0.271, 14.417], [0.798, 3.956, 12.507], [1.678, 3.89, 19.928], [1.502, 2.109, 17.562], [2.177, 7.58, 18.731], [3.314, 1.484, 17.964], [3.282, 5.352, 16.516], [3.327, 8.089, 15.973], [3.36, 10.192, 17.255], [3.477, 10.144, 20.098], [0.267, 4.483, 15.892], [1.266, 9.752, 15.061], [4.945, 0.241, 14.942], [6.046, 5.734, 13.824], [5.146, 1.858, 15.657], [6.566, 8.432, 15.121], [0.66, 7.617, 16.714]]}, "structure_after_r2SCAN": {"cell_angstrom": [10.5, 10.5, 29.0], "elements": "O Si O O Si O O O Si O O O Si Si O O Si O O Si Si Si O O O O O O O Si Si O O Si O Si Si O Si O O O O O O O Si O O Si O Si O Si O Si O O O Si O O O Si O O Si Si O O O O O O Hf O O Hf O Hf O Hf O O Hf O O O O O O Hf O O Hf Hf O O Hf O Hf O O O O O O Hf Hf Hf O Hf O Hf Hf O Hf O O O O Hf O O O Hf Hf O O Hf O O O Hf O O Hf O O O Hf O O O O O Mo Ga Mo Ga Ga O Ga O O Ga O O O O O O O O Ga O O", "tags": "11101001111001111000000001101101110011010000100011111010011010010000101122212222121121212211212111112211211111222112112211221221122212111222122111111111111111111111111", "positions_angstrom": [[8.844, 9.608, 15.09], [8.003, 8.38, 14.45], [5.979, 6.189, 9.029], [5.727, 4.44, 7.251], [4.023, 8.32, 11.491], [9.86, 3.636, 5.852], [4.069, 10.345, 7.59], [7.521, 7.846, 10.379], [10.413, 10.313, 11.173], [6.887, 3.912, 9.643], [5.458, 8.073, 12.195], [3.89, 1.062, 5.248], [5.192, 7.603, 6.036], [6.194, 1.176, 10.794], [0.911, 4.872, 9.967], [3.257, 5.705, 9.039], [1.673, 6.046, 9.146], [2.062, 2.992, 5.6], [9.553, 6.292, 6.01], [6.739, 4.906, 8.409], [4.602, 10.347, 6.045], [10.162, 10.208, 6.478], [0.714, 2.523, 7.788], [4.682, 3.587, 5.164], [3.867, 2.398, 7.506], [7.943, 8.668, 12.847], [10.045, 0.622, 12.564], [0.279, 1.008, 5.68], [9.029, 2.447, 9.148], [8.456, 8.631, 9.306], [3.622, 2.554, 5.887], [1.45, 7.445, 9.931], [4.924, 1.599, 11.703], [6.871, 8.662, 11.639], [6.201, 0.14, 6.213], [4.479, 6.776, 8.879], [1.296, 7.58, 11.53], [0.454, 1.067, 10.247], [4.22, 1.172, 8.532], [3.19, 1.17, 9.783], [7.399, 4.626, 5.276], [4.439, 8.884, 5.338], [8.222, 4.952, 7.723], [5.248, 6.187, 5.241], [5.703, 1.281, 9.227], [1.017, 6.368, 7.717], [5.783, 4.693, 5.659], [9.318, 7.638, 8.345], [0.256, 6.403, 11.98], [0.095, 4.863, 11.39], [3.589, 9.847, 11.601], [3.462, 0.941, 11.392], [0.801, 9.1, 11.784], [8.778, 4.847, 6.176], [6.593, 10.155, 11.111], [7.301, 9.563, 6.715], [8.658, 9.953, 5.936], [2.384, 1.492, 12.406], [2.805, 7.442, 12.147], [10.303, 7.266, 7.101], [7.496, 2.065, 11.206], [10.142, 0.188, 8.032], [4.367, 7.405, 7.406], [8.178, 3.219, 10.296], [7.586, 9.566, 8.318], [0.325, 8.695, 6.447], [10.347, 1.604, 8.799], [0.586, 2.57, 6.172], [9.078, 4.331, 11.056], [6.732, 8.081, 6.313], [9.295, 9.604, 10.291], [4.27, 7.954, 9.941], [8.397, 8.209, 21.709], [4.898, 5.486, 21.908], [1.398, 6.961, 23.294], [4.523, 6.532, 18.482], [3.139, 0.565, 23.718], [10.144, -0.876, 22.188], [4.891, 2.957, 21.712], [10.144, 4.373, 22.195], [0.33, 1.792, 14.693], [4.9, 6.96, 23.299], [3.284, 4.077, 20.088], [3.231, 1.904, 16.297], [6.645, -0.878, 22.195], [4.878, 0.965, 18.079], [6.643, 0.562, 23.723], [6.78, 1.625, 16.404], [10.148, 8.256, 23.661], [1.395, 5.486, 21.906], [7.744, 3.971, 15.051], [8.439, 2.809, 19.621], [1.394, 0.237, 21.902], [0.809, 8.984, 17.882], [8.392, 1.709, 23.299], [1.31, 8.044, 19.64], [5.75, 8.961, 17.721], [6.625, 6.915, 19.86], [6.845, 0.278, 18.14], [4.952, 3.866, 18.102], [1.392, 1.708, 23.295], [6.651, 8.256, 23.671], [-0.231, 1.673, 19.846], [6.164, 5.785, 16.406], [3.147, 5.816, 23.718], [6.76, 1.609, 19.678], [2.936, 1.522, 19.517], [4.838, 2.572, 19.614], [10.148, 0.163, 18.459], [3.163, 4.977, 18.178], [10.144, 0.561, 23.719], [3.145, 4.373, 22.193], [8.396, 5.487, 21.907], [1.349, 2.974, 16.41], [10.188, 5.402, 18.305], [8.394, 0.239, 21.906], [4.817, 8.664, 15.98], [10.117, 6.924, 19.779], [3.15, 8.258, 23.67], [10.149, 5.814, 23.722], [7.889, 3.949, 18.018], [8.369, 7.942, 19.552], [4.903, 8.207, 21.713], [4.895, 0.235, 21.909], [6.617, 4.107, 20.119], [8.398, 6.96, 23.296], [6.644, 4.372, 22.196], [8.465, -1.044, 18.177], [9.854, 4.304, 19.942], [3.144, -0.877, 22.192], [6.635, 3.004, 23.673], [1.401, 8.208, 21.708], [8.382, 6.415, 18.111], [4.892, 1.71, 23.298], [6.617, -1.025, 20.034], [-0.257, -1.069, 20.1], [5.038, 8.212, 19.549], [8.386, 2.959, 21.715], [6.649, 5.812, 23.724], [1.392, 2.957, 21.712], [6.475, 5.389, 18.473], [10.137, 3.004, 23.669], [3.14, 3.008, 23.67], [8.698, 1.486, 17.838], [8.613, 6.84, 14.644], [1.374, 3.695, 18.391], [1.618, 8.235, 16.236], [0.82, 2.155, 12.91], [7.148, 5.664, 14.926], [8.28, 2.935, 16.534], [10.228, 0.055, 14.41], [0.684, 3.862, 12.477], [1.448, 2.563, 19.861], [1.103, 1.137, 17.459], [1.698, 6.375, 18.569], [2.958, 0.646, 17.794], [2.538, 4.535, 16.341], [3.127, 7.456, 15.607], [3.113, 9.389, 17.093], [3.158, 8.981, 19.987], [-0.495, 3.761, 16.626], [1.073, 9.352, 14.954], [4.908, -0.12, 15.147], [6.178, 5.67, 13.569], [4.981, 1.472, 16.023], [6.551, 8.079, 15.084], [0.498, 6.922, 16.373]]}, "run_times": ["melt and quench of 2 cells with the learned potential PET-MAD, 64 runs (167 atoms): 2,276 to 6,122 s each on 4 vCPUs (AMD EPYC, Intel Xeon).", "r²SCAN relaxation, 128 runs (167 atoms): 87 to 890 s each on 16 vCPUs (AMD EPYC, Intel Xeon).", "HSE06 single point, 4 runs (167 atoms): 673 to 1,024 s each on 16 vCPUs (AMD EPYC, Intel Xeon)."]}